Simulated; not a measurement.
{"formula": "La8Sn5Bi", "space_group": "I-4", "property": "relaxed structure and formation energy", "method": {"name": "r²SCAN", "program": "dft", "known_error": "On alloys and other crystals with few anions or none in our tests, it missed measured formation enthalpies by 0.05 eV per atom and volumes by 1.5% on average. Its competing phases and elements may have used any of our builds. Put on one zero, their energies agreed within 0.13 meV per atom in nine of ten, but about one magnetic run in fifty ended in another state."}, "notes": ["A learned potential took the relaxation's first steps, and DFT finished it. No distortion of lower symmetry was looked for, except any that an order of spins or orbitals brings, so the crystal may be unstable against one.", "The values with spin–orbit coupling rest on a further run, with no atom moved. All the others leave it out.", "The hull is built from a list of measured and predicted phases of these elements, in the same method. Most of those were relaxed by a learned potential and then loosely by DFT, which in a few left the potential's cell as it was.", "Without spin–orbit coupling, which lowers free atoms of Tl, Pb, Bi and Po, the cohesive energy is too high.", "The states at the Fermi level are averaged over about 0.1 eV.", "A label such as La1 counts that element's sites, in the structure's order.", "The formation energy is relative to double hcp La, grey Sn and rhombohedral Bi.", "Our list of phases has no other structure of this formula, so none was compared.", "r²SCAN puts grey tin, the reference for Sn, about 0.1 eV per atom too far below white tin, the metal (against the real difference in Mehl et al., arXiv:2010.07168). So a metal's formation energy can be about 0.1 eV too high for each Sn atom, as our fit to measured intermetallics also finds, with a wide scatter. That changes its energy above the hull only where elemental Sn is a competing phase."], "structure": {"cell": {"a": 9.852, "c": 9.848}, "sites": [["La", "8g", 0.07, 0.3179, 0.9412], ["La", "8g", 0.0711, 0.1769, 0.3059], ["Sn", "2a", 0, 0, 0], ["Sn", "8g", 0.1259, 0.2496, 0.6237], ["Bi", "2c", 0, 0.5, 0.25]], "relaxed_in": "r²SCAN", "before_relaxation": {"source": "a calculated one from the Alexandria database", "space_group": "I-4", "cell": {"a": 9.826, "c": 9.819}, "sites": [["La", "8g", 0.071, 0.3191, 0.9424], ["La", "8g", 0.0718, 0.1761, 0.3047], ["Sn", "2a", 0, 0, 0], ["Sn", "8g", 0.126, 0.2498, 0.6236], ["Bi", "2c", 0, 0.5, 0.25]]}}, "values": {"formation_energy_eV_per_atom": -0.965, "energy_above_hull_meV_per_atom": 2, "cohesive_energy_eV_per_atom": 4.54, "band_gap_eV": 0.0, "states_at_fermi_level_per_eV_per_atom": 0.87, "unenhanced_sommerfeld_coefficient_mJ_per_K2_per_mol_of_atoms": 2.06, "density_g_per_cm3": 6.65, "volume_Å3_per_atom": 34.14, "magnetic_order": "none", "formation_energy_with_spin_orbit_eV_per_atom": -0.965, "band_gap_with_spin_orbit_eV": 0.0, "states_at_fermi_level_with_spin_orbit_per_eV_per_atom": 0.88, "dimensions_of_bonding": 3, "is_polar": false, "nearest_neighbours_Å": {"La–Sn": 3.25, "La–Bi": 3.3}, "neighbours": {"La1": "5 Sn at 3.25 to 3.57 Å, 1 Bi at 3.60 Å and 3 La (1 at 3.78, 1 at 3.84 and 1 at 3.85 Å)", "La2": "5 Sn at 3.26 to 3.56 Å, 1 Bi at 3.30 Å and 3 La (1 at 3.76, 1 at 3.78 and 1 at 3.85 Å)", "Sn1": "8 La (4 at 3.26 and 4 at 3.55 Å)", "Sn2": "8 La at 3.25 to 3.57 Å", "Bi": "8 La (4 at 3.30 and 4 at 3.60 Å)"}, "lowest_mixture_of_other_formulas": [{"formula": "La4Sn3", "space_group": "I-43d", "share_of_atoms": 0.667, "formation_energy_eV_per_atom": -0.931, "structure_is_by_analogy": true}, {"formula": "La5Sn3", "space_group": "P6_3/mcm", "share_of_atoms": 0.191, "formation_energy_eV_per_atom": -0.832, "structure_is_from": "the Materials Project"}, {"formula": "LaBi", "space_group": "Fm-3m", "share_of_atoms": 0.143, "formation_energy_eV_per_atom": -1.312, "structure_is_from": "the Materials Project"}], "energy_above_that_mixture_meV_per_atom": 2}, "notes_on_the_results": {"notes": ["The relaxed crystal is itself among the listed phases, one from Alexandria.", "No lower state came from starting with parallel spins."]}, "run_times": {"relaxation_and_ground_state": ["The learned potential PET-MAD, first guess at the structure, which DFT may not use (14 atoms): 10 s on 4 vCPUs (AMD EPYC).", "r²SCAN single point, 2 runs (14 atoms): 23 s (96 k-points, light settings) and 67 s (3×3×3 k-mesh, spin-polarised) on 4 vCPUs (AMD EPYC).", "r²SCAN single point, 3 runs (14 atoms): from 20 s (192 k-points) to 24 s (96 k-points, spin-polarised, light settings) on 16 vCPUs (AMD EPYC), summing to 64 s.", "r²SCAN relaxation (14 atoms, 96 k-points, 4 steps): 21 s on 16 vCPUs (AMD EPYC).", "r²SCAN single point with band energies (14 atoms, 96 k-points, bands at 89 k-points): 31 s on 16 vCPUs (AMD EPYC).", "r²SCAN single point with density of states (14 atoms, 45 k-points, 360-point k-mesh for the density of states): 22 s on 16 vCPUs (AMD EPYC).", "r²SCAN+SOC single point with density of states (14 atoms, 45 k-points, 360-point k-mesh for the density of states): 80 s on 16 vCPUs (AMD EPYC).", "Together these used 65 vCPU-minutes."]}}